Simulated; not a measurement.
{"formula": "Sc6OsTe2", "space_group": "P-62m", "property": "Mössbauer parameters", "of": {"nucleus": "189Os"}, "method": {"name": "r²SCAN", "program": "dft", "known_error": "These runs use's own PAW data, which differ from the ground state's."}, "notes": ["The parameters are for atoms at rest. Velocities are for the γ ray of 36.2 keV. The coupling is eQVzz, for the ground level's tabulated quadrupole moment Q of +860 mb (Stone, IAEA, INDC(NDS)-0833, 2021).", "The isomer shift is against a source of ¹⁸⁹Ir, from the density at the nucleus by a straight line that is fitted to the measured shifts of 5 sites. So few sites, none of them in an alloy, make the known error itself unsure, and three of them are complex ions, which we calculated in salts of our own choice. We haven't compared this nucleus's calculated couplings with measured ones.", "Spin–orbit coupling is left out, which can move the gradients at and beside Os and Te. In our tests it moved some heavy elements' by next to nothing, and Bi's in Bi₂Se₃ by over half."], "structure": {"cell": {"a": 7.713, "c": 3.881}, "sites": [["Sc", "3f", 0.3832, 0, 0], ["Sc", "3g", 0.7619, 0, 0.5], ["Os", "1a", 0, 0, 0], ["Te", "2d", "1/3", "2/3", 0.5]], "relaxed_in": "r²SCAN", "starting_structure": "a measured one from the Crystallography Open Database"}, "values": {"sites": {"Os": {"isomer_shift_mm_per_s": -2.35, "quadrupole_coupling_mm_per_s": 19.47, "Vzz_1e21_V_per_m2": 27.3, "asymmetry": 0, "Vzz_axis": "along c"}}}, "ground_state": {"method": "r²SCAN", "program": "dft", "energy_above_hull_meV_per_atom": 0, "magnetic_order": "none"}, "notes_on_the_results": {"notes": ["By Löwdin's projections in the DFT code, Os's d orbitals hold 7.26 electrons, and dxy + dx²−y² − (dxz + dyz)/2 − dz² is −0.02, with z along the axis of Vzz. These counts move charge from anions to cations, so they compare only between sites with like neighbours, and to about 0.03 electron. A positive imbalance makes Vzz more positive, but uneven p orbitals, which aren't counted, often outweigh it."]}, "run_times": {"this_property": ["r²SCAN single point with electric field gradients (9 atoms, 2,541 k-points): 2.6 min on 4 vCPUs (Intel Xeon).", "r²SCAN single point with electric field gradients on a coarser k-mesh as a check (9 atoms, 1,296 k-points): 68 s on 4 vCPUs (Intel Xeon).", "r²SCAN single point (9 atoms, 637 k-points): 26 s on 4 vCPUs (AMD EPYC).", "Together these used 17 vCPU-minutes."]}}